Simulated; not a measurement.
{"formula": "Tm3Al2", "space_group": "P4_2/mnm", "property": "surface energy and work function", "of": {"face": "(1 0 1)", "termination": "Al, with Tm at 0.67 Å beneath it as cut"}, "method": {"name": "r²SCAN on a slab", "program": "our DFT code", "known_error": "In our r²SCAN tests on four faces of Fe and Ni, work functions were 0.25 to 1.0 eV too low, and Fe's mean surface energy matched measurement; other magnets' are untested."}, "notes": ["The slab was started in the crystal's magnetic order, and no other was tried at the face.", "The surface stress is rough: in our test on one face of a metal, it went from 0.8 to 1.9 N/m with the mesh and the thickness.", "The cut breaks 18.0 Tm–Al (3.01 to 3.25 Å), 11.2 Tm–Tm (3.46 to 3.75 Å) and 4.5 Al–Al (2.98 Å) bonds per nm², for the two new faces together.", "The slab is bare and stoichiometric. A learned potential (PET-OMat) chose its cut and starting positions, from which r²SCAN relaxed it. A reconstruction may have been missed, and no other thickness was tried.", "The remaining notes are on the crystal's structure and ground state.", "Tm is calculated as trivalent, with its 4f electrons held in the core, so their moment and levels are left out. Its PAW file is pslibrary's, regenerated with an added f projector that was set by agreement with VASP."], "caution": "The crystal's structure or ground state is in some doubt; see the notes after the results.", "values": {"surface_energy_J_per_m2": 1.29, "work_function_eV": 3.9, "tensile_surface_stress_averaged_over_directions_N_per_m": 0.5, "outer_atoms_move_out_from_slab_middle_A": {"Al": -0.2}}, "structure": {"cell": {"a": 8.08, "c": 7.498}, "sites": [["Tm", "4d", 0, 0.5, 0.25], ["Tm", "4f", 0.1518, 0.1518, 0], ["Tm", "4g", 0.2985, 0.7015, 0], ["Al", "8j", 0.3809, 0.3809, 0.1984]], "relaxed_in": "r²SCAN", "starting_structure": "a calculated one from the Materials Project", "slab": {"atoms": 40, "thickness_A": 11.0, "surface_cell": {"a": 8.08, "b": 11.02, "gamma": 90.0}}}, "ground_state": {"method": "r²SCAN", "program": "our DFT code", "energy_above_hull_meV_per_atom": 11, "magnetic_order_without_4f_moments": "antiferromagnetic"}, "notes_on_the_results": {"notes": ["Another cut of this face gives 1.19 J/m².", "The remaining notes are on the crystal's structure and ground state.", "Only some starts reach its moments, and DFT often gives such a metal moments that the real one lacks, so this one's may not be real. In the real crystal, ordered 4f spins can induce such weak moments, and set their order."]}, "run_times": {"this_property": ["The learned potential PET-OMat, first guess at the structure, which DFT may not use (20 atoms): 8 s on 4 vCPUs (AMD EPYC).", "The learned potential PET-OMat, screening and relaxations of candidate slabs, 4 runs: from 56 s (at most 96 atoms, 1 face) to 2.5 min (at most 96 atoms, 12 faces) on 16 vCPUs (AMD EPYC), summing to 6.3 min.", "Our DFT code, r²SCAN relaxation in a fixed cell, 5 runs (spin-polarised, cell with vacuum): from 6.6 min (40 atoms, 20 k-points, 6 steps) to 24 min (80 atoms, 15 k-points, 6 steps) on 16 vCPUs, summing to 64 min.", "Our DFT code, r²SCAN single point, 9 runs (spin-polarised): from 3.0 min (20 atoms, 441 k-points) to 62 min (80 atoms, 32 k-points, cell with vacuum) on 16 vCPUs, summing to 2.3 h.", "Together these used 55 vCPU-hours.", "These runs were for 5 cuts of its faces together."]}}